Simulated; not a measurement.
{"formula": "CuZr4Te8", "space_group": "F-43m", "property": "optical response and colour of a metal", "method": {"name": "r²SCAN+rVV10", "program": "dft", "known_error": "In our tests on 21 metals, its reflectance near 633 nm missed the measured one by 4 percentage points in the median, but by 19 to 28 in copper, TiN and AuAl₂, and in an earlier test by 38 in VN."}, "notes": ["The spectrum is that of independent particles, without local fields or spin–orbit coupling. The free electrons' damping isn't calculated, but taken as 0.1 eV. The transitions between bands are smeared by 0.1 eV, and their lifetimes, which would smooth peaks and dips, are left out.", "A reflectance is a flat surface's at normal incidence, and the colour is that of its mirror reflection in daylight. They and ε are means over polarisations. The film is free-standing and has that mean ε, and the sunlight is AM1.5G. The sphere is far smaller than the wavelength, and a value for a range is a mean over photon energy. The dip is the lowest clear local minimum from 390 to 750 nm, and its place is only rough.", "The lowest plasmon is taken as the first energy at which ε₁ rises through zero with an ε₂ under 2, or under 5 if that zero is sharp. The strongest peak of energy loss can lie far higher. Over 8 eV ε₁ often grazes zero, so the plasmon can be many eV wide, and another zero could have counted. Its energy hasn't been tested against measurement."], "values": {"unscreened_plasma_energy_of_free_electrons_eV": 2.12, "lowest_plasmon_eV": 16.71, "interband_onset_eV": null, "reflectance_percent": {"450 nm": 25, "550 nm": 32, "633 nm": 39, "650 nm": 42}, "permittivity_at_633_nm": {"ε1": 0.88, "ε2": 9.1}, "dip_in_reflectance": {"wavelength_nm": 470, "reflectance_percent": 24}, "interband_ε2": {"0.5 eV": 5.5, "0.75 eV": 10, "1 eV": 10, "1.25 eV": 14, "1.5 eV": 15, "2 eV": 8.4, "3 eV": 5.5, "5 eV": 9.9}, "colour_CIELAB": {"L*": 63, "a*": 4, "b*": 9, "C*": 10}, "sunlight_absorbed_by_an_opaque_piece_percent": 62, "daylight_through_a_10_nm_film_percent": 50, "absorption_of_a_small_sphere_in_water_um2_per_um3": {"400 to 700 nm": 17, "700 to 1350 nm": 5.5}, "mean_interband_ε2_from_800_to_2500_nm": 12}, "structure": {"cell": {"a": 11.574}, "sites": [["Cu", "4a", 0, 0, 0], ["Zr", "16e", 0.3794, 0.3794, 0.3794], ["Te", "16e", 0.1261, 0.1261, 0.1261], ["Te", "16e", 0.6289, 0.6289, 0.6289]], "relaxed_in": "r²SCAN+rVV10", "starting_structure": "a calculated one, made by putting other elements into a structure from the Materials Project or the Crystallography Open Database and relaxing it with the learned potential PET-OMat"}, "ground_state": {"method": "r²SCAN+rVV10", "program": "dft", "energy_above_hull_meV_per_atom": 39, "magnetic_order": "none"}, "notes_on_the_results": {"notes": ["The mean ε₁ first rises through zero at 0.51 eV, but with an ε₂ of 8.9 that is too damped to count as a plasmon. The lowest zero that is sharp, or has little loss, is the plasmon at 16.71 eV.", "Up to 8 eV, the mean ε₂ of the transitions between bands has local peaks of 18 at 1.6 eV and 11 at 4.6 eV. It is already over 1 at 0.3 eV, the lowest energy that is looked at, so no onset is given. A clear window, in which it stays under 1 just above the plasmon, is looked for only where the plasmon lies under 5 eV.", "Between 0.5 and 5 eV, a small sphere of it in water absorbs with its most prominent peak at 2.40 eV, where its cross-section for each volume is 20 μm² per μm³ and ε is 3.1 + 6.5i. By 5 eV that cross-section has risen further, to 46. The sphere's plasmon needs ε₁ near −3.5 and a small ε₂."]}, "run_times": {"this_property": ["r²SCAN+rVV10 single point with independent-particle optics (13 atoms, 6×6×6 k-mesh, 225 bands, k·p interpolation between the k-points): 2.2 min on 4 vCPUs (Intel Xeon)."]}}